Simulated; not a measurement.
{"material": "amorphous Si₀.₇Nd₀.₃O₁.₈₅ on GaN", "family": "amorphous insulators on GaN and silicon carbide", "design": {"channel": "GaN", "host": "Si", "guest": "Nd", "share": 0.3, "nitrogen": 0}, "what": "one periodic stack of amorphous Si₀.₇Nd₀.₃O₁.₈₅ and GaN(0001), with two interfaces", "formula": "Ga120Nd12H18N120O83Si28", "method": "Quenched from the melt with the learned potential PET-MAD, and partly relaxed in r²SCAN (our DFT code) with the channel's inner planes held. The barriers use this stack's line-up, HSE06 edges for the channel, and dielectric-dependent PBE0 edges for the vibrating glass. The channel is two mirrored halves, whose backs are capped with hydrogen and face each other across a gap.", "check_against_measurements": {"summary": "Barriers for holes were compared with 18 photoemission values from three groups, mostly of simple oxides on GaN. A change of insulator within one group's values was 0.63 eV off, against 1.03 eV for predicting no change, but among the metal oxides alone it was hardly better than predicting no change. Barriers for electrons failed the same check (1.6 eV off, no better than no change), and oxynitrides, the interface's own dipole and the other properties are unchecked.", "properties": {"barrier for holes": {"bar": "missed, with an error in a change of 0.63 eV, where 0.5 was allowed and predicting no change gives 1.03", "least_change_taken_as_resolved": "0.65 eV"}}, "failed": {"barrier for electrons": "an error in a change of 1.63 eV, against a bar of 0.50 and 1.60 for predicting no change"}}, "known_limit": "Against 12 measured cases on GaN and SiC, ten of this method's conduction edges were within about 0.8 eV, as often high as low. MgO's was about 3 eV too low, and that of an oxide of Al and Ti 1.5 eV too high. So a change in the barrier for electrons between insulators was no better than predicting none. Where our DFT code holds a lanthanide's 4f shell in the core, it uses pslibrary's PAW files with an added f projector. That projector was set by agreement with VASP, so a repeat in VASP isn't wholly independent.", "caveats": ["The learned potential treated Nd as La. DFT has Nd with its 4f shell in the core, so the edges leave out any 4f levels.", "By our own rule, a cell is partly crystallised if its cations' strongest Bragg peak is over half a perfect crystal's. Glassy ones have 0.15 to 0.4 of it, and some lie between.", "The hybrid's gaps of these glasses can miss those of real films by about 2 eV either way. Silica's is 9.9 eV against a measured 8.9 (Afanas'ev and Stesmans, 2000), and MgO's barriers on GaN are 2.3 eV for holes and 0.1 for electrons, against a measured 1.2 and 2.8 (Supardan and colleagues, 2019)."], "against_photoemission": "This very pair wasn't compared. In the check's SiO₂ on GaN, the barrier for holes is within 0.1 eV of the median of 2 series of measurements (whose values span 1.2 eV). This design may miss by another amount.", "quench_ps": 13.8, "partly_crystallised": false, "strongest_bragg_peak_of_the_cations": 0.217, "barriers_ev": {"electrons": 3.527, "holes": 1.113}, "r2scan_gap_at_one_k_point_ev": 1.963, "largest_force_left_ev_angstrom": 0.086, "structure_from_learned_potential": {"lattice_angstrom": [[9.567, 5.524, 0.0], [-9.567, 5.524, 0.0], [0.0, 0.0, 48.006]], "sites_fractional": [["Ga", 0.9982, 0.5041, 0.5828], ["Ga", 0.1665, 0.8331, 0.5844], ["Ga", 0.0012, 0.0017, 0.5798], ["Ga", 0.1598, 0.329, 0.5851], ["Ga", 0.3322, 0.6668, 0.5835], ["Ga", 0.3358, 0.1677, 0.5791], ["Ga", 0.4995, 0.5083, 0.5848], ["Ga", 0.6685, 0.8367, 0.5862], ["Ga", 0.5005, 0.9997, 0.5825], ["Ga", 0.6677, 0.3364, 0.5848], ["Ga", 0.8267, 0.6663, 0.5851], ["Ga", 0.828, 0.1688, 0.5867], ["N", 0.167, 0.6704, 0.57], ["N", 0.3302, 0.9989, 0.5707], ["N", 0.169, 0.1671, 0.5702], ["N", 0.3258, 0.4953, 0.5715], ["N", 0.4995, 0.8327, 0.5709], ["N", 0.5001, 0.3382, 0.5722], ["N", 0.6643, 0.6708, 0.5704], ["N", 0.8374, 0.0075, 0.5719], ["N", 0.6667, 0.1694, 0.5701], ["N", 0.8303, 0.5014, 0.5707], ["N", 0.0004, 0.8341, 0.5719], ["N", 0.9957, 0.3331, 0.5722], ["Ga", 0.167, 0.667, 0.5298], ["Ga", 0.3328, 0.9984, 0.5295], ["Ga", 0.1668, 0.1677, 0.529], ["Ga", 0.3322, 0.4994, 0.5306], ["Ga", 0.5003, 0.8326, 0.5304], ["Ga", 0.5021, 0.336, 0.5301], ["Ga", 0.6666, 0.6678, 0.5304], ["Ga", 0.832, 0.001, 0.5304], ["Ga", 0.6675, 0.1675, 0.5301], ["Ga", 0.8328, 0.5001, 0.5303], ["Ga", 0.9998, 0.8319, 0.5301], ["Ga", 0.9986, 0.3327, 0.5309], ["N", 0.0, 0.5, 0.517], ["N", 0.1667, 0.8333, 0.517], ["N", 0.0, 0.0, 0.517], ["N", 0.1667, 0.3333, 0.517], ["N", 0.3333, 0.6667, 0.517], ["N", 0.3333, 0.1667, 0.517], ["N", 0.5, 0.5, 0.517], ["N", 0.6667, 0.8333, 0.517], ["N", 0.5, 0.0, 0.517], ["N", 0.6667, 0.3333, 0.517], ["N", 0.8333, 0.6667, 0.517], ["N", 0.8333, 0.1667, 0.517], ["Ga", 0.0, 0.5, 0.4763], ["Ga", 0.1667, 0.8333, 0.4763], ["Ga", 0.0, 0.0, 0.4763], ["Ga", 0.1667, 0.3333, 0.4763], ["Ga", 0.3333, 0.6667, 0.4763], ["Ga", 0.3333, 0.1667, 0.4763], ["Ga", 0.5, 0.5, 0.4763], ["Ga", 0.6667, 0.8333, 0.4763], ["Ga", 0.5, 0.0, 0.4763], ["Ga", 0.6667, 0.3333, 0.4763], ["Ga", 0.8333, 0.6667, 0.4763], ["Ga", 0.8333, 0.1667, 0.4763], ["N", 0.1667, 0.6667, 0.4629], ["N", 0.3333, 1.0, 0.4629], ["N", 0.1667, 0.1667, 0.4629], ["N", 0.3333, 0.5, 0.4629], ["N", 0.5, 0.8333, 0.4629], ["N", 0.5, 0.3333, 0.4629], ["N", 0.6667, 0.6667, 0.4629], ["N", 0.8333, 1.0, 0.4629], ["N", 0.6667, 0.1667, 0.4629], ["N", 0.8333, 0.5, 0.4629], ["N", 0.0, 0.8333, 0.4629], ["N", 1.0, 0.3333, 0.4629], ["Ga", 0.1667, 0.6667, 0.4222], ["Ga", 0.3333, 1.0, 0.4222], ["Ga", 0.1667, 0.1667, 0.4222], ["Ga", 0.3333, 0.5, 0.4222], ["Ga", 0.5, 0.8333, 0.4222], ["Ga", 0.5, 0.3333, 0.4222], ["Ga", 0.6667, 0.6667, 0.4222], ["Ga", 0.8333, 1.0, 0.4222], ["Ga", 0.6667, 0.1667, 0.4222], ["Ga", 0.8333, 0.5, 0.4222], ["Ga", 0.0, 0.8333, 0.4222], ["Ga", 1.0, 0.3333, 0.4222], ["N", 0.0, 0.5, 0.4088], ["N", 0.1667, 0.8333, 0.4088], ["N", 0.0, 0.0, 0.4088], ["N", 0.1667, 0.3333, 0.4088], ["N", 0.3333, 0.6667, 0.4088], ["N", 0.3333, 0.1667, 0.4088], ["N", 0.5, 0.5, 0.4088], ["N", 0.6667, 0.8333, 0.4088], ["N", 0.5, 0.0, 0.4088], ["N", 0.6667, 0.3333, 0.4088], ["N", 0.8333, 0.6667, 0.4088], ["N", 0.8333, 0.1667, 0.4088], ["Ga", 0.0, 0.5, 0.3681], ["Ga", 0.1667, 0.8333, 0.3681], ["Ga", 0.0, 0.0, 0.3681], ["Ga", 0.1667, 0.3333, 0.3681], ["Ga", 0.3333, 0.6667, 0.3681], ["Ga", 0.3333, 0.1667, 0.3681], ["Ga", 0.5, 0.5, 0.3681], ["Ga", 0.6667, 0.8333, 0.3681], ["Ga", 0.5, 0.0, 0.3681], ["Ga", 0.6667, 0.3333, 0.3681], ["Ga", 0.8333, 0.6667, 0.3681], ["Ga", 0.8333, 0.1667, 0.3681], ["N", 0.1667, 0.6667, 0.3547], ["N", 0.3333, 1.0, 0.3547], ["N", 0.1667, 0.1667, 0.3547], ["N", 0.3333, 0.5, 0.3547], ["N", 0.5, 0.8333, 0.3547], ["N", 0.5, 0.3333, 0.3547], ["N", 0.6667, 0.6667, 0.3547], ["N", 0.8333, 1.0, 0.3547], ["N", 0.6667, 0.1667, 0.3547], ["N", 0.8333, 0.5, 0.3547], ["N", 0.0, 0.8333, 0.3547], ["N", 1.0, 0.3333, 0.3547], ["H", 0.3333, 1.0, 0.3335], ["H", 0.1667, 0.1667, 0.3335], ["H", 0.3333, 0.5, 0.3335], ["H", 0.5, 0.8333, 0.3335], ["H", 0.6667, 0.6667, 0.3335], ["H", 0.6667, 0.1667, 0.3335], ["H", 0.8333, 0.5, 0.3335], ["H", 0.0, 0.8333, 0.3335], ["H", 1.0, 0.3333, 0.3335], ["Ga", 0.9931, 0.4891, 0.9982], ["Ga", 0.1709, 0.8274, 0.9972], ["Ga", 0.0016, 0.9965, 0.0004], ["Ga", 0.1671, 0.3281, 0.0018], ["Ga", 0.3302, 0.6594, 0.0035], ["Ga", 0.3342, 0.1628, 0.0006], ["Ga", 0.502, 0.5004, 0.9996], ["Ga", 0.666, 0.8303, 0.0024], ["Ga", 0.5005, 0.9933, 0.9985], ["Ga", 0.6635, 0.3284, 1.0], ["Ga", 0.8341, 0.6628, 0.001], ["Ga", 0.8314, 0.1597, 0.0009], ["N", 0.1587, 0.657, 0.013], ["N", 0.3351, 0.9955, 0.0122], ["N", 0.1679, 0.1624, 0.0147], ["N", 0.3343, 0.4943, 0.014], ["N", 0.499, 0.8296, 0.0143], ["N", 0.4997, 0.3325, 0.0126], ["N", 0.6668, 0.6639, 0.0147], ["N", 0.8347, 0.9963, 0.0137], ["N", 0.6631, 0.1602, 0.0134], ["N", 0.8311, 0.4946, 0.0132], ["N", 0.0052, 0.8301, 0.012], ["N", 0.9992, 0.3274, 0.0132], ["Ga", 0.1642, 0.6654, 0.0538], ["Ga", 0.3336, 0.9989, 0.0534], ["Ga", 0.1669, 0.166, 0.0546], ["Ga", 0.334, 0.499, 0.0546], ["Ga", 0.5003, 0.834, 0.0546], ["Ga", 0.5002, 0.3335, 0.0538], ["Ga", 0.6665, 0.6659, 0.0546], ["Ga", 0.8341, 1.0, 0.0544], ["Ga", 0.6656, 0.1655, 0.0539], ["Ga", 0.8334, 0.4992, 0.0539], ["Ga", 0.0016, 0.8331, 0.0534], ["Ga", 1.0, 0.3332, 0.054], ["N", 0.0, 0.5, 0.0674], ["N", 0.1667, 0.8333, 0.0674], ["N", 0.0, 0.0, 0.0674], ["N", 0.1667, 0.3333, 0.0674], ["N", 0.3333, 0.6667, 0.0674], ["N", 0.3333, 0.1667, 0.0674], ["N", 0.5, 0.5, 0.0674], ["N", 0.6667, 0.8333, 0.0674], ["N", 0.5, 0.0, 0.0674], ["N", 0.6667, 0.3333, 0.0674], ["N", 0.8333, 0.6667, 0.0674], ["N", 0.8333, 0.1667, 0.0674], ["Ga", 0.0, 0.5, 0.1082], ["Ga", 0.1667, 0.8333, 0.1082], ["Ga", 0.0, 0.0, 0.1082], ["Ga", 0.1667, 0.3333, 0.1082], ["Ga", 0.3333, 0.6667, 0.1082], ["Ga", 0.3333, 0.1667, 0.1082], ["Ga", 0.5, 0.5, 0.1082], ["Ga", 0.6667, 0.8333, 0.1082], ["Ga", 0.5, 0.0, 0.1082], ["Ga", 0.6667, 0.3333, 0.1082], ["Ga", 0.8333, 0.6667, 0.1082], ["Ga", 0.8333, 0.1667, 0.1082], ["N", 0.1667, 0.6667, 0.1215], ["N", 0.3333, 1.0, 0.1215], ["N", 0.1667, 0.1667, 0.1215], ["N", 0.3333, 0.5, 0.1215], ["N", 0.5, 0.8333, 0.1215], ["N", 0.5, 0.3333, 0.1215], ["N", 0.6667, 0.6667, 0.1215], ["N", 0.8333, 1.0, 0.1215], ["N", 0.6667, 0.1667, 0.1215], ["N", 0.8333, 0.5, 0.1215], ["N", 0.0, 0.8333, 0.1215], ["N", 1.0, 0.3333, 0.1215], ["Ga", 0.1667, 0.6667, 0.1623], ["Ga", 0.3333, 1.0, 0.1623], ["Ga", 0.1667, 0.1667, 0.1623], ["Ga", 0.3333, 0.5, 0.1623], ["Ga", 0.5, 0.8333, 0.1623], ["Ga", 0.5, 0.3333, 0.1623], ["Ga", 0.6667, 0.6667, 0.1623], ["Ga", 0.8333, 1.0, 0.1623], ["Ga", 0.6667, 0.1667, 0.1623], ["Ga", 0.8333, 0.5, 0.1623], ["Ga", 0.0, 0.8333, 0.1623], ["Ga", 1.0, 0.3333, 0.1623], ["N", 0.0, 0.5, 0.1756], ["N", 0.1667, 0.8333, 0.1756], ["N", 0.0, 0.0, 0.1756], ["N", 0.1667, 0.3333, 0.1756], ["N", 0.3333, 0.6667, 0.1756], ["N", 0.3333, 0.1667, 0.1756], ["N", 0.5, 0.5, 0.1756], ["N", 0.6667, 0.8333, 0.1756], ["N", 0.5, 0.0, 0.1756], ["N", 0.6667, 0.3333, 0.1756], ["N", 0.8333, 0.6667, 0.1756], ["N", 0.8333, 0.1667, 0.1756], ["Ga", 0.0, 0.5, 0.2164], ["Ga", 0.1667, 0.8333, 0.2164], ["Ga", 0.0, 0.0, 0.2164], ["Ga", 0.1667, 0.3333, 0.2164], ["Ga", 0.3333, 0.6667, 0.2164], ["Ga", 0.3333, 0.1667, 0.2164], ["Ga", 0.5, 0.5, 0.2164], ["Ga", 0.6667, 0.8333, 0.2164], ["Ga", 0.5, 0.0, 0.2164], ["Ga", 0.6667, 0.3333, 0.2164], ["Ga", 0.8333, 0.6667, 0.2164], ["Ga", 0.8333, 0.1667, 0.2164], ["N", 0.1667, 0.6667, 0.2297], ["N", 0.3333, 1.0, 0.2297], ["N", 0.1667, 0.1667, 0.2297], ["N", 0.3333, 0.5, 0.2297], ["N", 0.5, 0.8333, 0.2297], ["N", 0.5, 0.3333, 0.2297], ["N", 0.6667, 0.6667, 0.2297], ["N", 0.8333, 1.0, 0.2297], ["N", 0.6667, 0.1667, 0.2297], ["N", 0.8333, 0.5, 0.2297], ["N", 0.0, 0.8333, 0.2297], ["N", 1.0, 0.3333, 0.2297], ["H", 0.3333, 1.0, 0.251], ["H", 0.1667, 0.1667, 0.251], ["H", 0.3333, 0.5, 0.251], ["H", 0.5, 0.8333, 0.251], ["H", 0.6667, 0.6667, 0.251], ["H", 0.6667, 0.1667, 0.251], ["H", 0.8333, 0.5, 0.251], ["H", 0.0, 0.8333, 0.251], ["H", 1.0, 0.3333, 0.251], ["O", 0.6037, 0.3609, 0.7493], ["O", 0.1844, 0.1814, 0.9194], ["O", 0.6601, 0.3185, 0.6233], ["O", 0.3109, 0.6683, 0.6217], ["Si", 0.7211, 0.6374, 0.8931], ["O", 0.89, 0.496, 0.7442], ["Si", 0.8315, 0.3767, 0.7167], ["Si", 0.1704, 0.6568, 0.6345], ["O", 0.7335, 0.0439, 0.8558], ["O", 0.3681, 0.7578, 0.9185], ["O", 0.5255, 0.0024, 0.8877], ["O", 0.684, 0.877, 0.6222], ["O", 0.0165, 0.5215, 0.8527], ["O", 0.2528, 0.2879, 0.8259], ["Si", 0.0237, 0.8348, 0.8708], ["O", 0.1352, 0.2473, 0.873], ["Si", 0.4533, 0.0055, 0.6822], ["Si", 0.2597, 0.1993, 0.7991], ["O", 0.8178, 0.6659, 0.6217], ["O", 0.1414, 0.6278, 0.6664], ["O", 0.7793, 0.4496, 0.794], ["O", 0.7428, 0.2206, 0.7301], ["O", 0.1232, 0.0449, 0.7982], ["Nd", 0.3069, 0.5061, 0.9277], ["Si", 0.0593, 0.1195, 0.8959], ["O", 0.8819, 0.7048, 0.884], ["O", 0.0348, 0.9762, 0.8834], ["Si", 0.3429, 0.7998, 0.9495], ["Nd", 0.8607, 0.5804, 0.6579], ["Si", 0.8292, 0.0859, 0.8269], ["O", 0.1563, 0.0371, 0.6312], ["O", 0.3488, 0.2888, 0.6407], ["O", 0.1044, 0.2467, 0.6201], ["Si", 0.7002, 0.8748, 0.7181], ["O", 0.6036, 0.131, 0.6667], ["O", 0.6966, 0.7178, 0.9198], ["Si", 0.8633, 0.7854, 0.7561], ["O", 0.6594, 0.2394, 0.8635], ["O", 0.593, 0.4893, 0.6661], ["Nd", 0.5473, 0.4797, 0.7155], ["Si", 0.5211, 0.5912, 0.8479], ["O", 0.7642, 0.258, 0.9179], ["O", 0.3902, 0.2544, 0.8691], ["O", 0.7387, 0.6198, 0.7555], ["O", 0.2126, 0.8167, 0.9599], ["O", 0.526, 0.0358, 0.8276], ["O", 0.6633, 0.304, 0.9616], ["O", 0.1046, 0.1805, 0.6713], ["Nd", 0.2354, 0.6827, 0.8698], ["O", 0.5566, 0.0796, 0.7703], ["O", 0.6783, 0.8232, 0.9636], ["O", 0.3935, 0.1829, 0.8007], ["O", 0.4793, 0.0609, 0.7147], ["Si", 0.0503, 0.6788, 0.7478], ["O", 0.6476, 0.473, 0.899], ["Nd", 0.0196, 0.4803, 0.8038], ["O", 0.0087, 0.8368, 0.8369], ["Si", 0.5625, 0.9903, 0.7968], ["Si", 0.6026, 0.0725, 0.8591], ["O", 0.5603, 0.5026, 0.8282], ["O", 0.5, 0.0363, 0.6191], ["O", 0.9447, 0.4328, 0.9611], ["Si", 0.2739, 0.4369, 0.7638], ["O", 0.0303, 0.0344, 0.9629], ["O", 0.3718, 0.5072, 0.6709], ["O", 0.3144, 0.0008, 0.6684], ["Si", 0.5969, 0.0786, 0.7375], ["O", 0.7859, 0.1749, 0.6253], ["O", 0.799, 0.1546, 0.9625], ["O", 0.6027, 0.7149, 0.7082], ["O", 0.9558, 0.3712, 0.6994], ["O", 0.1435, 0.4857, 0.901], ["O", 0.9112, 0.0017, 0.8286], ["O", 0.8869, 0.8268, 0.7884], ["O", 0.2471, 0.6346, 0.8204], ["O", 0.4575, 0.8292, 0.7902], ["O", 0.1829, 0.8165, 0.6249], ["O", 0.1295, 0.437, 0.7634], ["Si", 0.9852, 0.9261, 0.8131], ["O", 0.7528, 0.436, 0.6983], ["Nd", 0.8959, 0.1698, 0.6702], ["O", 0.0283, 0.8168, 0.6671], ["O", 0.3717, 0.4852, 0.8654], ["Nd", 0.6874, 0.9813, 0.9242], ["Nd", 0.9351, 0.3322, 0.8782], ["O", 0.9162, 0.1105, 0.9054], ["Si", 0.1794, 0.1912, 0.6424], ["O", 0.9213, 0.2519, 0.8278], ["Nd", 0.5836, 0.317, 0.8235], ["Si", 0.1668, 0.9172, 0.6513], ["Si", 0.7439, 0.4754, 0.7632], ["Nd", 0.557, 0.7609, 0.6579], ["O", 0.5279, 0.5439, 0.9608], ["O", 0.3425, 0.4681, 0.7327], ["O", 0.0715, 0.68, 0.78], ["Si", 0.6804, 0.6819, 0.9531], ["O", 0.1553, 0.6821, 0.7255], ["O", 0.8195, 0.8828, 0.7392], ["O", 0.4916, 0.5449, 0.6215], ["O", 0.1586, 0.8273, 0.8786], ["O", 0.4413, 0.8568, 0.6788], ["O", 0.2597, 0.2878, 0.7724], ["Si", 0.2913, 0.3129, 0.8585], ["Nd", 0.5329, 0.2438, 0.9062], ["Si", 0.3921, 0.6788, 0.8056], ["O", 0.4982, 0.7071, 0.8319], ["O", 0.6401, 0.6808, 0.8704], ["Si", 0.6335, 0.1659, 0.6334], ["O", 0.7237, 0.0279, 0.8003], ["O", 0.1868, 0.3171, 0.9631], ["Si", 0.4509, 0.4527, 0.65], ["O", 0.9893, 0.7818, 0.7396], ["O", 0.3869, 0.5629, 0.7844], ["O", 0.7624, 0.9612, 0.689], ["O", 0.3178, 0.1691, 0.9622], ["O", 0.3267, 0.6579, 0.9654], ["Nd", 0.2104, 0.5392, 0.704], ["O", 0.0219, 0.5398, 0.6203], ["Si", 0.175, 0.167, 0.9532], ["O", 0.8092, 0.6664, 0.9635], ["O", 0.6234, 0.9473, 0.7344], ["O", 0.4888, 0.9445, 0.9596], ["Si", 0.8014, 0.2983, 0.9507]]}, "structure_after_r2scan": {"lattice_angstrom": [[9.567, 5.524, 0.0], [-9.567, 5.524, 0.0], [0.0, 0.0, 48.006]], "sites_fractional": [["Ga", 0.9991, 0.5038, 0.5836], ["Ga", 0.1681, 0.8319, 0.585], ["Ga", 0.0021, 0.001, 0.5806], ["Ga", 0.1628, 0.3293, 0.5854], ["Ga", 0.3334, 0.6658, 0.5842], ["Ga", 0.3352, 0.1657, 0.5802], ["Ga", 0.5012, 0.5078, 0.5858], ["Ga", 0.6689, 0.8353, 0.5872], ["Ga", 0.502, 0.9993, 0.583], ["Ga", 0.6688, 0.3355, 0.5854], ["Ga", 0.8272, 0.6651, 0.5857], ["Ga", 0.8296, 0.1678, 0.5871], ["N", 0.1677, 0.6695, 0.5702], ["N", 0.3313, 0.9981, 0.571], ["N", 0.1695, 0.1663, 0.5702], ["N", 0.3283, 0.4957, 0.5716], ["N", 0.5001, 0.8322, 0.5712], ["N", 0.5003, 0.3367, 0.5727], ["N", 0.6648, 0.6701, 0.5707], ["N", 0.8379, 0.0063, 0.572], ["N", 0.6685, 0.1691, 0.5703], ["N", 0.8314, 0.5002, 0.5709], ["N", 0.0021, 0.8337, 0.5722], ["N", 0.9978, 0.3332, 0.5726], ["Ga", 0.1671, 0.6669, 0.5302], ["Ga", 0.333, 0.9985, 0.5299], ["Ga", 0.1669, 0.1675, 0.5293], ["Ga", 0.3327, 0.4995, 0.5309], ["Ga", 0.5004, 0.8326, 0.5308], ["Ga", 0.5019, 0.3358, 0.5307], ["Ga", 0.6664, 0.6678, 0.5309], ["Ga", 0.8321, 0.0009, 0.5308], ["Ga", 0.6679, 0.1677, 0.5304], ["Ga", 0.8329, 0.5, 0.5307], ["Ga", 1.0, 0.8319, 0.5306], ["Ga", 0.9989, 0.3328, 0.5313], ["N", 0.0, 0.5, 0.517], ["N", 0.1667, 0.8333, 0.517], ["N", 0.0, 0.0, 0.517], ["N", 0.1667, 0.3333, 0.517], ["N", 0.3333, 0.6667, 0.517], ["N", 0.3333, 0.1667, 0.517], ["N", 0.5, 0.5, 0.517], ["N", 0.6667, 0.8333, 0.517], ["N", 0.5, 0.0, 0.517], ["N", 0.6667, 0.3333, 0.517], ["N", 0.8333, 0.6667, 0.517], ["N", 0.8333, 0.1667, 0.517], ["Ga", 0.0, 0.5, 0.4763], ["Ga", 0.1667, 0.8333, 0.4763], ["Ga", 0.0, 0.0, 0.4763], ["Ga", 0.1667, 0.3333, 0.4763], ["Ga", 0.3333, 0.6667, 0.4763], ["Ga", 0.3333, 0.1667, 0.4763], ["Ga", 0.5, 0.5, 0.4763], ["Ga", 0.6667, 0.8333, 0.4763], ["Ga", 0.5, 0.0, 0.4763], ["Ga", 0.6667, 0.3333, 0.4763], ["Ga", 0.8333, 0.6667, 0.4763], ["Ga", 0.8333, 0.1667, 0.4763], ["N", 0.1667, 0.6667, 0.4629], ["N", 0.3333, 1.0, 0.4629], ["N", 0.1667, 0.1667, 0.4629], ["N", 0.3333, 0.5, 0.4629], ["N", 0.5, 0.8333, 0.4629], ["N", 0.5, 0.3333, 0.4629], ["N", 0.6667, 0.6667, 0.4629], ["N", 0.8333, 1.0, 0.4629], ["N", 0.6667, 0.1667, 0.4629], ["N", 0.8333, 0.5, 0.4629], ["N", 0.0, 0.8333, 0.4629], ["N", 1.0, 0.3333, 0.4629], ["Ga", 0.1667, 0.6667, 0.4222], ["Ga", 0.3333, 1.0, 0.4222], ["Ga", 0.1667, 0.1667, 0.4222], ["Ga", 0.3333, 0.5, 0.4222], ["Ga", 0.5, 0.8333, 0.4222], ["Ga", 0.5, 0.3333, 0.4222], ["Ga", 0.6667, 0.6667, 0.4222], ["Ga", 0.8333, 1.0, 0.4222], ["Ga", 0.6667, 0.1667, 0.4222], ["Ga", 0.8333, 0.5, 0.4222], ["Ga", 0.0, 0.8333, 0.4222], ["Ga", 1.0, 0.3333, 0.4222], ["N", 0.0, 0.5, 0.4088], ["N", 0.1667, 0.8333, 0.4088], ["N", 0.0, 0.0, 0.4088], ["N", 0.1667, 0.3333, 0.4088], ["N", 0.3333, 0.6667, 0.4088], ["N", 0.3333, 0.1667, 0.4088], ["N", 0.5, 0.5, 0.4088], ["N", 0.6667, 0.8333, 0.4088], ["N", 0.5, 0.0, 0.4088], ["N", 0.6667, 0.3333, 0.4088], ["N", 0.8333, 0.6667, 0.4088], ["N", 0.8333, 0.1667, 0.4088], ["Ga", 0.0, 0.5, 0.3681], ["Ga", 0.1667, 0.8333, 0.3681], ["Ga", 0.0, 0.0, 0.3681], ["Ga", 0.1667, 0.3333, 0.3681], ["Ga", 0.3333, 0.6667, 0.3681], ["Ga", 0.3333, 0.1667, 0.3681], ["Ga", 0.5, 0.5, 0.3681], ["Ga", 0.6667, 0.8333, 0.3681], ["Ga", 0.5, 0.0, 0.3681], ["Ga", 0.6667, 0.3333, 0.3681], ["Ga", 0.8333, 0.6667, 0.3681], ["Ga", 0.8333, 0.1667, 0.3681], ["N", 0.1667, 0.6667, 0.3547], ["N", 0.3333, 1.0, 0.3547], ["N", 0.1667, 0.1667, 0.3547], ["N", 0.3333, 0.5, 0.3547], ["N", 0.5, 0.8333, 0.3547], ["N", 0.5, 0.3333, 0.3547], ["N", 0.6667, 0.6667, 0.3547], ["N", 0.8333, 1.0, 0.3547], ["N", 0.6667, 0.1667, 0.3547], ["N", 0.8333, 0.5, 0.3547], ["N", 0.0, 0.8333, 0.3547], ["N", 1.0, 0.3333, 0.3547], ["H", 0.3333, 1.0, 0.3335], ["H", 0.1667, 0.1667, 0.3335], ["H", 0.3333, 0.5, 0.3335], ["H", 0.5, 0.8333, 0.3335], ["H", 0.6667, 0.6667, 0.3335], ["H", 0.6667, 0.1667, 0.3335], ["H", 0.8333, 0.5, 0.3335], ["H", 0.0, 0.8333, 0.3335], ["H", 1.0, 0.3333, 0.3335], ["Ga", 0.9945, 0.4927, 0.9983], ["Ga", 0.1716, 0.8301, 0.997], ["Ga", 0.0027, 0.0002, 0.0002], ["Ga", 0.1681, 0.3316, 0.0018], ["Ga", 0.3309, 0.6623, 0.0031], ["Ga", 0.3348, 0.1657, 0.0002], ["Ga", 0.5027, 0.5043, 0.999], ["Ga", 0.6668, 0.834, 0.0023], ["Ga", 0.5004, 0.9951, 0.9975], ["Ga", 0.6646, 0.3309, 0.9987], ["Ga", 0.8338, 0.6657, 0.0005], ["Ga", 0.8322, 0.163, 0.0002], ["N", 0.1599, 0.66, 0.013], ["N", 0.3361, 0.9983, 0.012], ["N", 0.1691, 0.1657, 0.0148], ["N", 0.3355, 0.4978, 0.014], ["N", 0.4992, 0.8324, 0.0141], ["N", 0.5016, 0.3359, 0.012], ["N", 0.6671, 0.6669, 0.0146], ["N", 0.8357, 0.0, 0.0136], ["N", 0.6633, 0.1624, 0.0127], ["N", 0.8314, 0.4972, 0.0128], ["N", 0.0056, 0.8329, 0.0118], ["N", 0.9996, 0.3298, 0.0132], ["Ga", 0.1643, 0.6657, 0.0536], ["Ga", 0.3339, 0.9994, 0.0531], ["Ga", 0.1671, 0.1665, 0.0545], ["Ga", 0.3342, 0.4995, 0.0544], ["Ga", 0.5002, 0.8344, 0.0544], ["Ga", 0.5006, 0.3341, 0.0533], ["Ga", 0.6665, 0.6663, 0.0545], ["Ga", 0.8343, 0.0007, 0.0542], ["Ga", 0.6653, 0.1656, 0.0535], ["Ga", 0.8331, 0.4994, 0.0535], ["Ga", 0.0016, 0.8334, 0.0532], ["Ga", 0.9998, 0.3333, 0.0539], ["N", 0.0, 0.5, 0.0674], ["N", 0.1667, 0.8333, 0.0674], ["N", 0.0, 0.0, 0.0674], ["N", 0.1667, 0.3333, 0.0674], ["N", 0.3333, 0.6667, 0.0674], ["N", 0.3333, 0.1667, 0.0674], ["N", 0.5, 0.5, 0.0674], ["N", 0.6667, 0.8333, 0.0674], ["N", 0.5, 0.0, 0.0674], ["N", 0.6667, 0.3333, 0.0674], ["N", 0.8333, 0.6667, 0.0674], ["N", 0.8333, 0.1667, 0.0674], ["Ga", 0.0, 0.5, 0.1082], ["Ga", 0.1667, 0.8333, 0.1082], ["Ga", 0.0, 0.0, 0.1082], ["Ga", 0.1667, 0.3333, 0.1082], ["Ga", 0.3333, 0.6667, 0.1082], ["Ga", 0.3333, 0.1667, 0.1082], ["Ga", 0.5, 0.5, 0.1082], ["Ga", 0.6667, 0.8333, 0.1082], ["Ga", 0.5, 0.0, 0.1082], ["Ga", 0.6667, 0.3333, 0.1082], ["Ga", 0.8333, 0.6667, 0.1082], ["Ga", 0.8333, 0.1667, 0.1082], ["N", 0.1667, 0.6667, 0.1215], ["N", 0.3333, 1.0, 0.1215], ["N", 0.1667, 0.1667, 0.1215], ["N", 0.3333, 0.5, 0.1215], ["N", 0.5, 0.8333, 0.1215], ["N", 0.5, 0.3333, 0.1215], ["N", 0.6667, 0.6667, 0.1215], ["N", 0.8333, 1.0, 0.1215], ["N", 0.6667, 0.1667, 0.1215], ["N", 0.8333, 0.5, 0.1215], ["N", 0.0, 0.8333, 0.1215], ["N", 1.0, 0.3333, 0.1215], ["Ga", 0.1667, 0.6667, 0.1623], ["Ga", 0.3333, 1.0, 0.1623], ["Ga", 0.1667, 0.1667, 0.1623], ["Ga", 0.3333, 0.5, 0.1623], ["Ga", 0.5, 0.8333, 0.1623], ["Ga", 0.5, 0.3333, 0.1623], ["Ga", 0.6667, 0.6667, 0.1623], ["Ga", 0.8333, 1.0, 0.1623], ["Ga", 0.6667, 0.1667, 0.1623], ["Ga", 0.8333, 0.5, 0.1623], ["Ga", 0.0, 0.8333, 0.1623], ["Ga", 1.0, 0.3333, 0.1623], ["N", 0.0, 0.5, 0.1756], ["N", 0.1667, 0.8333, 0.1756], ["N", 0.0, 0.0, 0.1756], ["N", 0.1667, 0.3333, 0.1756], ["N", 0.3333, 0.6667, 0.1756], ["N", 0.3333, 0.1667, 0.1756], ["N", 0.5, 0.5, 0.1756], ["N", 0.6667, 0.8333, 0.1756], ["N", 0.5, 0.0, 0.1756], ["N", 0.6667, 0.3333, 0.1756], ["N", 0.8333, 0.6667, 0.1756], ["N", 0.8333, 0.1667, 0.1756], ["Ga", 0.0, 0.5, 0.2164], ["Ga", 0.1667, 0.8333, 0.2164], ["Ga", 0.0, 0.0, 0.2164], ["Ga", 0.1667, 0.3333, 0.2164], ["Ga", 0.3333, 0.6667, 0.2164], ["Ga", 0.3333, 0.1667, 0.2164], ["Ga", 0.5, 0.5, 0.2164], ["Ga", 0.6667, 0.8333, 0.2164], ["Ga", 0.5, 0.0, 0.2164], ["Ga", 0.6667, 0.3333, 0.2164], ["Ga", 0.8333, 0.6667, 0.2164], ["Ga", 0.8333, 0.1667, 0.2164], ["N", 0.1667, 0.6667, 0.2297], ["N", 0.3333, 1.0, 0.2297], ["N", 0.1667, 0.1667, 0.2297], ["N", 0.3333, 0.5, 0.2297], ["N", 0.5, 0.8333, 0.2297], ["N", 0.5, 0.3333, 0.2297], ["N", 0.6667, 0.6667, 0.2297], ["N", 0.8333, 1.0, 0.2297], ["N", 0.6667, 0.1667, 0.2297], ["N", 0.8333, 0.5, 0.2297], ["N", 0.0, 0.8333, 0.2297], ["N", 1.0, 0.3333, 0.2297], ["H", 0.3333, 1.0, 0.251], ["H", 0.1667, 0.1667, 0.251], ["H", 0.3333, 0.5, 0.251], ["H", 0.5, 0.8333, 0.251], ["H", 0.6667, 0.6667, 0.251], ["H", 0.6667, 0.1667, 0.251], ["H", 0.8333, 0.5, 0.251], ["H", 0.0, 0.8333, 0.251], ["H", 1.0, 0.3333, 0.251], ["O", 0.6226, 0.3732, 0.748], ["O", 0.1822, 0.1908, 0.9195], ["O", 0.6643, 0.318, 0.6238], ["O", 0.3096, 0.6618, 0.6221], ["Si", 0.727, 0.6458, 0.8941], ["O", 0.9059, 0.5039, 0.7413], ["Si", 0.8428, 0.378, 0.7153], ["Si", 0.1728, 0.6545, 0.6356], ["O", 0.7554, 0.0594, 0.8538], ["O", 0.3574, 0.7534, 0.9176], ["O", 0.5529, 0.0126, 0.888], ["O", 0.6857, 0.8763, 0.623], ["O", 0.0173, 0.5211, 0.8509], ["O", 0.2697, 0.2841, 0.8272], ["Si", 0.0262, 0.8356, 0.8713], ["O", 0.1366, 0.2491, 0.872], ["Si", 0.4614, 0.0035, 0.6824], ["Si", 0.2714, 0.2012, 0.7991], ["O", 0.8133, 0.661, 0.6219], ["O", 0.1412, 0.6245, 0.6674], ["O", 0.801, 0.4558, 0.7917], ["O", 0.75, 0.225, 0.7297], ["O", 0.1561, 0.0364, 0.8018], ["Nd", 0.3006, 0.5099, 0.9284], ["Si", 0.0617, 0.1226, 0.8952], ["O", 0.8892, 0.7101, 0.8869], ["O", 0.0437, 0.9802, 0.8838], ["Si", 0.3415, 0.8027, 0.9486], ["Nd", 0.8739, 0.5894, 0.6582], ["Si", 0.845, 0.096, 0.824], ["O", 0.1693, 0.0413, 0.631], ["O", 0.354, 0.2899, 0.645], ["O", 0.1168, 0.2512, 0.6205], ["Si", 0.7125, 0.8795, 0.7181], ["O", 0.6108, 0.1313, 0.6671], ["O", 0.6982, 0.731, 0.9196], ["Si", 0.8853, 0.7971, 0.7548], ["O", 0.6688, 0.2452, 0.8615], ["O", 0.5982, 0.5039, 0.6681], ["Nd", 0.5599, 0.4903, 0.7167], ["Si", 0.5331, 0.5826, 0.8481], ["O", 0.7812, 0.2719, 0.9164], ["O", 0.384, 0.2455, 0.8743], ["O", 0.7601, 0.631, 0.7544], ["O", 0.2137, 0.8218, 0.9599], ["O", 0.5377, 0.0363, 0.8271], ["O", 0.67, 0.31, 0.9603], ["O", 0.0996, 0.1711, 0.6713], ["Nd", 0.2268, 0.673, 0.8695], ["O", 0.5656, 0.0797, 0.7705], ["O", 0.6803, 0.8324, 0.9637], ["O", 0.4176, 0.2113, 0.7949], ["O", 0.4859, 0.056, 0.7149], ["Si", 0.0726, 0.6908, 0.7466], ["O", 0.6517, 0.484, 0.9022], ["Nd", 0.0359, 0.4916, 0.8032], ["O", 0.9944, 0.8305, 0.8379], ["Si", 0.571, 0.9861, 0.7963], ["Si", 0.6192, 0.0786, 0.8582], ["O", 0.5763, 0.4857, 0.832], ["O", 0.5046, 0.0376, 0.6195], ["O", 0.9521, 0.4408, 0.9611], ["Si", 0.2718, 0.4291, 0.7629], ["O", 0.031, 0.0429, 0.963], ["O", 0.3733, 0.5164, 0.6714], ["O", 0.3223, 0.0001, 0.6688], ["Si", 0.6066, 0.0806, 0.7375], ["O", 0.7916, 0.1754, 0.6258], ["O", 0.8039, 0.1621, 0.9616], ["O", 0.6102, 0.7185, 0.7095], ["O", 0.9666, 0.3647, 0.6992], ["O", 0.1386, 0.4802, 0.8996], ["O", 0.9408, 0.0269, 0.8254], ["O", 0.9086, 0.8413, 0.7869], ["O", 0.2605, 0.6331, 0.8213], ["O", 0.4662, 0.8243, 0.79], ["O", 0.1888, 0.8159, 0.6254], ["O", 0.1384, 0.4488, 0.7593], ["Si", 0.0016, 0.9317, 0.813], ["O", 0.7674, 0.4352, 0.6954], ["Nd", 0.8974, 0.1672, 0.6698], ["O", 0.0353, 0.8212, 0.6667], ["O", 0.3827, 0.4834, 0.8658], ["Nd", 0.6982, 0.9918, 0.9247], ["Nd", 0.9406, 0.3278, 0.8755], ["O", 0.9167, 0.1112, 0.9043], ["Si", 0.1848, 0.1913, 0.6434], ["O", 0.9271, 0.2628, 0.8239], ["Nd", 0.6077, 0.3157, 0.8185], ["Si", 0.1763, 0.9195, 0.6514], ["Si", 0.7661, 0.4863, 0.7611], ["Nd", 0.5662, 0.7583, 0.6599], ["O", 0.5263, 0.5532, 0.9605], ["O", 0.3465, 0.4526, 0.7324], ["O", 0.0824, 0.6857, 0.779], ["Si", 0.6794, 0.6902, 0.9526], ["O", 0.1809, 0.6949, 0.7252], ["O", 0.8382, 0.8913, 0.7375], ["O", 0.4902, 0.5406, 0.6225], ["O", 0.1623, 0.8271, 0.8771], ["O", 0.451, 0.8564, 0.6779], ["O", 0.2305, 0.2751, 0.7745], ["Si", 0.2986, 0.3104, 0.8599], ["Nd", 0.5522, 0.2564, 0.904], ["Si", 0.4021, 0.6724, 0.8052], ["O", 0.5145, 0.6933, 0.8292], ["O", 0.65, 0.6843, 0.87], ["Si", 0.6384, 0.1659, 0.6339], ["O", 0.732, 0.0234, 0.7991], ["O", 0.1908, 0.3257, 0.9632], ["Si", 0.4528, 0.4567, 0.652], ["O", 0.0108, 0.7929, 0.7381], ["O", 0.3865, 0.5527, 0.7837], ["O", 0.7655, 0.9581, 0.688], ["O", 0.3168, 0.1732, 0.9622], ["O", 0.3259, 0.6615, 0.965], ["Nd", 0.2117, 0.5318, 0.7057], ["O", 0.0216, 0.5417, 0.6212], ["Si", 0.1762, 0.1743, 0.9529], ["O", 0.8064, 0.6722, 0.9633], ["O", 0.6389, 0.9529, 0.7349], ["O", 0.4892, 0.9465, 0.9586], ["Si", 0.8106, 0.3081, 0.9494]]}, "definitions": "The barrier for holes is the channel's valence edge less the insulator's, and that for electrons is the insulator's conduction edge less the channel's. By our own rule, the glass's valence edge passes over one filled level for every 20 anions, which in oxides usually puts it 0.2 to 0.7 eV under the highest, and with nitrogen can put it further. Its conduction edge passes over up to as many empty levels that are spread over fewer than ten atoms.", "run_times": ["r²SCAN and HSE06 on the channel's crystal in our DFT code (4 atoms): 11 s on 16 vCPUs (Intel Xeon).", "melt, quench and vibrations of the glass with PET-MAD, 6 runs (114 atoms): 889 to 2,690 s each on 4 vCPUs (AMD EPYC, Intel Xeon).", "r²SCAN relaxation of the glass in our DFT code, 6 runs (114 atoms): 213 to 522 s each on 16 vCPUs (AMD EPYC, Intel Xeon).", "levels of the glass in our DFT code, once with HSE06 and twice with dielectric-dependent PBE0, 6 runs (114 atoms): 243 to 444 s each on 16 vCPUs (AMD EPYC, Intel Xeon).", "melt and quench of the insulator on the channel with PET-MAD, 10 runs (291 atoms): 892 to 2,633 s each on 16 vCPUs (AMD EPYC, Intel Xeon).", "r²SCAN relaxation of the stack in our DFT code, 10 runs (381 atoms): 456 to 817 s each on 16 vCPUs (AMD EPYC)."]}